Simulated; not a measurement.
{"formula": "TlNiAtO6", "space_group": "P312", "property": "Bader charges", "method": {"name": "r²SCAN+U (U = 2.4 eV on Ni), with Bader's analysis of the density", "program": "our DFT code", "known_error": "In our tests on over 100 crystals, our DFT code's and VASP's mean charges of an element differed by 0.01 e in the median, and by about 0.3 e at most, in perchlorates, where our DFT code's match a calculation with all the electrons."}, "notes": ["A Bader charge is not an oxidation state: in a salt it's usually smaller, and in an alloy it also counts how the atoms share the space.", "Our own script averages the atoms' charges, and gives any maximum of the density on a bond between two like atoms of a non-metal or metalloid to those atoms.", "Electrons between the atoms, as in an electride, count as an atom's unless the density has a maximum there.", "The values leave out spin–orbit coupling.", "The remaining notes are on the crystal's structure and ground state.", "Nearly all the compounds of At from which the hull is built are copies of like elements' compounds, so a missing competing phase is likelier than usual.", "Spin–orbit coupling, left out unless a result names it, is strong in At. In our r²SCAN tests it raised four astatides' formation energies by 0.2 eV per At atom, lowered KAtF₄'s by as much, and narrowed the astatides' gaps by up to 0.9 eV.", "r²SCAN+U can choose the wrong magnetic order, or give one to a crystal that really has none."], "caution": "The crystal's structure or ground state is in some doubt; see the notes after the results.", "structure": {"cell": {"a": 5.27, "c": 4.775}, "sites": [["Tl", "1a", 0, 0, 0], ["Ni", "1d", "1/3", "2/3", 0.5], ["At", "1f", "2/3", "1/3", 0.5], ["O", "6l", 0.36, 0.003, 0.7309]], "relaxed_in": "r²SCAN+U (U = 2.4 eV on Ni)", "starting_structure": "a guess, made by putting other elements into another crystal's structure, with its cell estimated from like compounds, by learned potentials and a fit to DFT's volumes"}, "values": {"mean_charges_e": {"Tl": 1.75, "Ni": 1.39, "At": 3.25, "O": -1.06}, "mean_basin_volumes_Å3": {"Tl": 15.9, "Ni": 8.4, "At": 11.6, "O": 13.2}}, "ground_state": {"method": "r²SCAN+U", "program": "our DFT code", "energy_above_hull_meV_per_atom": 90, "magnetic_order": "ferromagnetic", "kind_of_order_is_decided_in_this_method": false}, "notes_on_the_results": {"notes": ["The remaining notes are on the crystal's structure and ground state.", "The magnetic order is undecided, since the lowest states are too close to rank with confidence.", "The crystal comes out as a metal with its U, which suits insulators: a U favours moments, and an order of charges or orbitals that would open a gap can be missed."]}, "run_times": {"this_property": ["Our DFT code, r²SCAN+U single point with Bader charges (9 atoms, 1,200 k-points, spin-polarised): 74 s on 16 vCPUs (Intel Xeon)."]}}